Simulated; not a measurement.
{"formula": "ScNi2Ga2", "space_group": "I4/mmm", "property": "relaxed structure and formation energy", "method": {"name": "r²SCAN", "program": "dft", "known_error": "On alloys and other crystals with few anions or none in our tests, it missed measured formation enthalpies by 0.05 eV per atom and volumes by 1.5% on average. Its competing phases and elements may have used any of our builds. Put on one zero, their energies agreed within 0.13 meV per atom in nine of ten, but about one magnetic run in fifty ended in another state."}, "notes": ["A learned potential took the relaxation's first steps, and DFT finished it. No distortion of lower symmetry was looked for, except any that an order of spins or orbitals brings, so the crystal may be unstable against one.", "The hull is built from a list of measured and predicted phases of these elements, in the same method. Most of those were relaxed by a learned potential and then loosely by DFT, which in a few left the potential's cell as it was.", "In our tests the cohesive energies of 22 transition metals missed by 0.4 eV per atom on average, and a compound carries its elements' errors in proportion.", "The states at the Fermi level are averaged over about 0.1 eV.", "A label such as Ni1 counts that element's sites, in the structure's order.", "The formation energy is relative to hcp Sc (ferromagnetic in r²SCAN, unlike the real metal; the moments lower that metal by about 40 meV per Sc atom), ferromagnetic fcc Ni and α-Ga.", "Our list of phases has no other structure of this formula, so none was compared."], "structure": {"cell": {"a": 3.816, "c": 20.376}, "sites": [["Sc", "4e", 0, 0, 0.1237], ["Ni", "4d", 0, 0.5, 0.25], ["Ni", "4e", 0, 0, 0.4313], ["Ga", "4c", 0, 0.5, 0], ["Ga", "4e", 0, 0, 0.3187]], "relaxed_in": "r²SCAN", "before_relaxation": {"source": "a calculated one from the Alexandria database", "space_group": "I4/mmm", "cell": {"a": 3.827, "c": 20.863}, "sites": [["Sc", "4e", 0, 0, 0.124], ["Ni", "4d", 0, 0.5, 0.25], ["Ni", "4e", 0, 0, 0.4301], ["Ga", "4c", 0, 0.5, 0], ["Ga", "4e", 0, 0, 0.3189]]}}, "values": {"formation_energy_eV_per_atom": -0.523, "energy_above_hull_meV_per_atom": 84, "cohesive_energy_eV_per_atom": 4.33, "band_gap_eV": 0.0, "states_at_fermi_level_per_eV_per_atom": 0.62, "unenhanced_sommerfeld_coefficient_mJ_per_K2_per_mol_of_atoms": 1.46, "density_g_per_cm3": 6.76, "volume_Å3_per_atom": 14.84, "magnetic_order": "none", "dimensions_of_bonding": 3, "is_polar": false, "nearest_neighbours_Å": {"Ni–Ga": 2.29, "Sc–Ni": 2.92}, "neighbours": {"Sc": "8 Ni (4 at 2.92 and 4 at 3.20 Å) and 8 Ga (4 at 2.94 and 4 at 3.16 Å)", "Ni1": "4 Ga at 2.37 Å, 4 Ni at 2.70 Å and 4 Sc at 3.20 Å [distorted cuboctahedron]", "Ni2": "5 Ga (1 at 2.29 and 4 at 2.37 Å), 1 Ni at 2.80 Å and 4 Sc at 2.92 Å", "Ga1": "4 Ni at 2.37 Å, 4 Ga at 2.70 Å and 4 Sc at 3.16 Å", "Ga2": "5 Ni (1 at 2.29 and 4 at 2.37 Å) and 4 Sc at 2.94 Å"}, "shortest_distances_of_other_pairs_Å": {"Sc–Sc": 3.82}, "lowest_mixture_of_other_formulas": [{"formula": "ScNi3Ga2", "space_group": "P6_3/mmc", "share_of_atoms": 0.6, "formation_energy_eV_per_atom": -0.555, "structure_is_from": "OQMD"}, {"formula": "ScNiGa2", "space_group": "Cmcm", "share_of_atoms": 0.4, "formation_energy_eV_per_atom": -0.686, "structure_is_from": "the Materials Project"}], "energy_above_that_mixture_meV_per_atom": 84}, "notes_on_the_results": {"notes": ["No lower state came from starting with parallel or opposed spins."]}, "run_times": {"relaxation_and_ground_state": ["The learned potential PET-OMat, first guess at the structure, which DFT may not use (10 atoms): 8 s on 4 vCPUs (Intel Xeon).", "r²SCAN single point, 9 runs (10 atoms): from 8 s (72 k-points, spin-polarised) to 26 s (675 k-points) on 4 vCPUs (Intel Xeon), summing to 2.6 min.", "r²SCAN single point, 3 runs (20 atoms, spin-polarised, light settings): from 17 s (128 k-points) to 26 s (196 k-points) on 16 vCPUs (Intel Xeon), summing to 65 s.", "r²SCAN relaxation (10 atoms, 256 k-points, 5 steps): 28 s on 4 vCPUs (Intel Xeon).", "r²SCAN relaxation (10 atoms, 675 k-points, 4 steps): 8 s on 16 vCPUs (Intel Xeon).", "r²SCAN single point with band energies (10 atoms, 288 k-points, bands at 157 k-points): 8 s on 16 vCPUs (Intel Xeon).", "Together these used 34 vCPU-minutes."]}}